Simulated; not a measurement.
{"formula": "TlRe3Se4Cl2", "space_group": "P-1", "property": "point defect", "of": {"defect": "O on Cl's site", "site": ["Cl", "2i", 0.0848, 0.9218, 0.2414]}, "method": {"name": "HSE06 supercell at one k-point, with the atoms held where r²SCAN+rVV10 left them after a search in PBEsol, and corrected for its size", "program": "VASP 6.6.1, with our DFT code for the band gap and the permittivities, and pydefect 0.10.1 for the correction"}, "notes": ["Charges from +1 to −1 were calculated, in a supercell of 60 atoms whose images lie 11.7 Å apart. There, at one mean-value k-point, away from Γ, VASP relaxed eleven defect structures with PBEsol, and then, with r²SCAN+rVV10, the best at each charge that the defect held. A relaxation stops, often at its first step in the second functional, once it is predicted to gain under 4 meV more in the first or 8 meV in the second, and that gain is counted. One that runs out of steps may have up to 50 meV left. The size correction (after Kumagai and Oba) uses a static permittivity of 10.9 to 14.0 by axis. Of two sites it is on the one that is lowest at a charge of −1, by 0.35 eV in PBEsol. Its other charges were started only there, and on another site its levels may differ.", "Only the nearest neighbours are listed, so longer bonds may be left out.", "The remaining notes are on the crystal's structure and ground state.", "The gap in r²SCAN+rVV10 is typically 20 to 30% too narrow, by our tests."], "caution": "Some of these results are doubtful; see the notes after them.", "values": {"host_band_gap_eV": 2.19, "stable_charges": [0, -1], "transition_levels": [{"charges": "0/-1", "above_valence_band_eV": 0.51, "below_conduction_band_eV": 1.68}]}, "structure": {"cell": {"a": 6.592, "b": 8.764, "c": 8.842, "alpha": 84.94, "beta": 82.5, "gamma": 68.87}, "sites": [["Tl", "2i", 0.2012, 0.1311, 0.4672], ["Re", "2i", 0.2757, 0.4204, 0.0244], ["Re", "2i", 0.3221, 0.6839, 0.1047], ["Re", "2i", 0.4068, 0.6032, 0.8158], ["Se", "2i", 0.0209, 0.7152, 0.942], ["Se", "2i", 0.2002, 0.4967, 0.3006], ["Se", "2i", 0.3628, 0.3423, 0.7505], ["Se", "2i", 0.4557, 0.8555, 0.8978], ["Cl", "2i", 0.0848, 0.9218, 0.2414], ["Cl", "2i", 0.2872, 0.7412, 0.5758]], "relaxed_in": "r²SCAN+rVV10", "starting_structure": "a calculated one from the Materials Project"}, "ground_state": {"method": "r²SCAN+rVV10", "program": "our DFT code", "energy_above_hull_meV_per_atom": 0, "magnetic_order": "none"}, "notes_on_the_results": {"notes": ["VASP then ran HSE06 on two of the defect's structures and on the perfect cell, with the atoms held. Those are the states that were stable in r²SCAN or might become so, and the hybrid hasn't tested any other charge. The valence-band top is the perfect cell's highest level, moved by r²SCAN's step from its k-point to the true top, and the gap of 2.2 eV is HSE06's by our DFT code. These values leave out spin–orbit coupling, which narrows the ground state's gap by 0.09 eV.", "As the Fermi level rises through the gap, the defect's charge goes from 0 to −1. (0/−1) lies 0.51 eV above the valence-band top and 1.68 eV below the conduction-band bottom. No positive state was found to be stable in the gap.", "Counting from the valence-band top, the study from r²SCAN+rVV10's energies, in the same gap, has (0/−1) not settled.", "At a charge of −1, it has 1 Re at 1.92 Å, where Cl had 1 Re at 2.42 Å, and lies 0.4 Å off the site, and 2 Tl atoms have moved 0.9 to 1.0 Å towards the defect's site. At a charge of 0, with one unpaired electron and 52% of the atoms' spin on one O and one Re, it has 1 Re at 1.89 Å, where Cl had 1 Re at 2.42 Å, and lies 0.5 Å off the site, and 2 Tl atoms have moved 0.7 to 0.8 Å towards the defect's site.", "At a charge of 0 the structure wasn't relaxed in the hybrid, and may spread the hole too far in so polar a crystal, so its level may be deeper."], "on_the_method": {"known_error": "Only two deep acceptors' levels were checked, which were 0.06 and 0.13 eV deeper than measured."}}, "run_times": {"this_property": ["Our DFT code, r²SCAN single point (20 atoms, 24 k-points): 24 s on 4 vCPUs (AMD EPYC).", "Our DFT code, r²SCAN single point (20 atoms, 90 k-points): 25 s on 16 vCPUs (AMD EPYC).", "Our DFT code, r²SCAN single point with band energies, 3 runs (20 atoms, 24 k-points): from 10 s (bands at 15 k-points) to 29 s (bands at 118 k-points) on 16 vCPUs, summing to 65 s.", "Our DFT code, r²SCAN single point with band energies (20 atoms, 48 k-points, bands at 4 k-points): 46 s on 4 vCPUs (Intel Xeon 6975P-C).", "Our DFT code, HSE06 single point with band energies (20 atoms, 24 k-points, bands at 5 k-points): 5.7 min on 32 vCPUs (AMD EPYC).", "Our DFT code, r²SCAN DFPT Γ-point phonons, permittivity and Born charges with their ground state (20 atoms, 36 k-points, further k-points of its own for the field's response): 8 s on one H100 GPU.", "pydefect, finite-size charge corrections, 38 runs: 2 to 5 s each on 4 vCPUs, summing to 1.7 min.", "Its runs, timed or not, include those on the perfect crystal, and the semilocal search for the defect's structures."]}}